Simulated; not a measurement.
{"formula": "Hf4TiN5", "space_group": "R-3m", "property": "relaxed structure and formation energy", "method": {"name": "r²SCAN", "program": "dft", "known_error": "On compounds other than oxides and halides in our tests, it missed measured formation enthalpies by 0.06 eV per atom and volumes by 1.6% on average. Its competing phases and elements may have used any of our builds. Put on one zero, their energies agreed within 0.13 meV per atom in nine of ten, but about one magnetic run in fifty ended in another state."}, "notes": ["A learned potential took the relaxation's first steps, and DFT finished it. No distortion of lower symmetry was looked for, except any that an order of spins or orbitals brings, so the crystal may be unstable against one.", "The values with spin–orbit coupling rest on a further run, with no atom moved. All the others leave it out.", "The hull is built from a list of measured and predicted phases of these elements, in the same method. Most of those were relaxed by a learned potential and then loosely by DFT, which in a few left the potential's cell as it was.", "In our tests the cohesive energies of 22 transition metals missed by 0.4 eV per atom on average, and a compound carries its elements' errors in proportion.", "The states at the Fermi level are averaged over about 0.1 eV.", "A label such as Hf1 counts that element's sites, in the structure's order.", "The formation energy is relative to hcp Hf, ω-Ti (lower in r²SCAN than its usual form) and N₂ molecules."], "values": {"formation_energy_eV_per_atom": -1.879, "energy_above_hull_meV_per_atom": 44, "cohesive_energy_eV_per_atom": 7.29, "band_gap_eV": 0.0, "states_at_fermi_level_per_eV_per_atom": 0.33, "unenhanced_sommerfeld_coefficient_mJ_per_K2_per_mol_of_atoms": 0.79, "density_g_per_cm3": 12.33, "volume_Å3_per_atom": 11.2, "magnetic_order": "none", "formation_energy_with_spin_orbit_eV_per_atom": -1.875, "band_gap_with_spin_orbit_eV": 0.0, "states_at_fermi_level_with_spin_orbit_per_eV_per_atom": 0.33, "dimensions_of_bonding": 3, "is_polar": false, "nearest_neighbours_Å": {"Ti–N": 2.19, "Hf–N": 2.22}, "neighbours": {"Hf1": "6 N (3 at 2.25 and 3 at 2.26 Å) and 12 Hf (6 at 3.17, 3 at 3.19 and 3 at 3.23 Å) [HfN₆ octahedron]", "Hf2": "6 N (3 at 2.22 and 3 at 2.26 Å), 3 Ti at 3.07 Å and 9 Hf (6 at 3.17 and 3 at 3.23 Å) [HfN₆ octahedron]", "Ti": "6 N at 2.19 Å, 6 Hf at 3.07 Å and 6 Ti at 3.17 Å [TiN₆ octahedron]", "N1": "6 Hf at 2.25 Å", "N2": "6 Hf at 2.26 Å", "N3": "3 Ti at 2.19 Å and 3 Hf at 2.22 Å"}, "lowest_mixture_of_other_formulas": [{"formula": "HfN", "space_group": "P6_3/mmc", "share_of_atoms": 0.8, "formation_energy_eV_per_atom": -1.918, "structure_is_from": "OQMD"}, {"formula": "TiN", "space_group": "Fm-3m", "share_of_atoms": 0.2, "formation_energy_eV_per_atom": -1.943, "structure_is_from": "the Materials Project"}], "energy_above_that_mixture_meV_per_atom": 44}, "structure": {"cell": {"a": 3.169, "c": 38.636}, "sites": [["Hf", "6c", 0, 0, 0.2005], ["Hf", "6c", 0, 0, 0.3973], ["Ti", "3a", 0, 0, 0], ["N", "3b", 0, 0, 0.5], ["N", "6c", 0, 0, 0.0983], ["N", "6c", 0, 0, 0.302]], "relaxed_in": "r²SCAN", "before_relaxation": {"source": "a calculated one, made by putting other elements into a structure from the Materials Project or the Crystallography Open Database and relaxing it with the learned potential PET-OMat", "space_group": "R-3m", "cell": {"a": 3.18, "c": 38.667}, "sites": [["Hf", "6c", 0, 0, 0.2005], ["Hf", "6c", 0, 0, 0.3972], ["Ti", "3a", 0, 0, 0], ["N", "3b", 0, 0, 0.5], ["N", "6c", 0, 0, 0.0983], ["N", "6c", 0, 0, 0.3019]]}}, "notes_on_the_results": {"notes": ["Through its 6 N, Hf1 shares edges with 12 Hf, and corners with 6 Hf (Hf–N–Hf 180°). Through its 6 N, Hf2 shares edges with 9 Hf and 3 Ti, and corners with 3 Hf (Hf–N–Hf 180°) and 3 Ti. Through its 6 N, Ti shares edges with 6 Hf and 6 Ti, and corners with 6 Hf.", "Another structure of this formula, one from Alexandria in space group I4/m, lies 7 meV per atom below the crystal. That structure has a formation energy of −1.886 eV per atom and 11.3 Å³ per atom, and is listed with 10 atoms in its primitive cell. On its own mesh of k-points, that structure's gap is zero in r²SCAN (a full calculation may find another magnetic order, and a gap that differs by about 1 eV).", "The HfN in the mixture lies 39 meV per atom below a measured form, which is in space group Fm-3m (COD 1539063).", "No lower state came from starting with parallel or opposed spins."]}, "run_times": {"relaxation_and_ground_state": ["r²SCAN single point, 9 runs (10 atoms): from 5 s (361 k-points, light settings) to 16 s (361 k-points, spin-polarised, light settings) on 4 vCPUs, summing to 88 s.", "r²SCAN single point, 3 runs (20 atoms, spin-polarised, light settings): from 6 s (169 k-points) to 20 s (196 k-points) on 16 vCPUs (AMD EPYC), summing to 41 s.", "r²SCAN relaxation (10 atoms, 361 k-points, 5 steps): 6 s on 16 vCPUs (AMD EPYC).", "r²SCAN relaxation (10 atoms, 1,024 k-points, 4 steps): 12 s on 4 vCPUs (AMD EPYC 9R45).", "r²SCAN single point with band energies (10 atoms, 400 k-points, bands at 196 k-points): 13 s on 4 vCPUs (AMD EPYC).", "r²SCAN single point with density of states (10 atoms, 196 k-points, 1,568-point k-mesh for the density of states): 9 s on 4 vCPUs (AMD EPYC 9R45).", "r²SCAN+SOC single point with density of states (10 atoms, 196 k-points, 1,568-point k-mesh for the density of states): 13 s on 16 vCPUs (AMD EPYC).", "Together these used 24 vCPU-minutes."]}}